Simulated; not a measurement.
{"formula": "La2MgPd4Sn3", "space_group": "P-4m2", "property": "relaxed structure and formation energy", "method": {"name": "r²SCAN", "program": "dft", "known_error": "On alloys and other crystals with few anions or none in our tests, it missed measured formation enthalpies by 0.05 eV per atom and volumes by 1.5% on average. Its competing phases and elements may have used any of our builds. Put on one zero, their energies agreed within 0.13 meV per atom in nine of ten, but about one magnetic run in fifty ended in another state."}, "notes": ["A learned potential took the relaxation's first steps, and DFT finished it. No distortion of lower symmetry was looked for, except any that an order of spins or orbitals brings, so the crystal may be unstable against one.", "The values with spin–orbit coupling rest on a further run, with no atom moved. All the others leave it out.", "The hull is built from a list of measured and predicted phases of these elements, in the same method. Most of those were relaxed by a learned potential and then loosely by DFT, which in a few left the potential's cell as it was.", "In our tests the cohesive energies of 22 transition metals missed by 0.4 eV per atom on average, and a compound carries its elements' errors in proportion.", "The states at the Fermi level are averaged over about 0.1 eV.", "A label such as Pd1 counts that element's sites, in the structure's order.", "Our list of phases has no other structure of this formula, so none was compared.", "r²SCAN puts grey tin, the reference for Sn, about 0.1 eV per atom too far below white tin, the metal (against the real difference in Mehl et al., arXiv:2010.07168). So a metal's formation energy can be about 0.1 eV too high for each Sn atom, as our fit to measured intermetallics also finds, with a wide scatter. That changes its energy above the hull only where elemental Sn is a competing phase."], "values": {"formation_energy_eV_per_atom": -0.847, "energy_above_hull_meV_per_atom": 22, "cohesive_energy_eV_per_atom": 4.42, "band_gap_eV": 0.0, "states_at_fermi_level_per_eV_per_atom": 0.51, "unenhanced_sommerfeld_coefficient_mJ_per_K2_per_mol_of_atoms": 1.2, "density_g_per_cm3": 8.0, "volume_Å3_per_atom": 22.49, "magnetic_order": "none", "formation_energy_with_spin_orbit_eV_per_atom": -0.845, "band_gap_with_spin_orbit_eV": 0.0, "states_at_fermi_level_with_spin_orbit_per_eV_per_atom": 0.51, "dimensions_of_bonding": 3, "is_polar": false, "nearest_neighbours_Å": {"Pd–Sn": 2.61, "Mg–Pd": 2.67, "La–Pd": 3.43}, "neighbours": {"La": "8 Pd (4 at 3.43 and 4 at 3.55 Å), 6 Sn (4 at 3.46 and 2 at 3.60 Å) and 2 Mg at 3.60 Å [1 more Sn at 3.93 Å]", "Mg": "4 Pd at 2.67 Å, 4 Sn at 3.25 Å and 4 La at 3.60 Å [distorted cuboctahedron]", "Pd1 and Pd2": "4 Sn at 2.68 Å, 4 Pd at 3.25 Å and 4 La at 3.43 Å", "Pd3": "3 Sn (1 at 2.61 and 2 at 2.67 Å), 2 Mg at 2.67 Å and 4 La at 3.55 Å", "Sn1": "4 Pd at 2.67 Å, 4 Mg at 3.25 Å and 4 La at 3.60 Å [distorted cuboctahedron]", "Sn2": "5 Pd (1 at 2.61 and 4 at 2.68 Å) and 4 La at 3.46 Å [1 more La at 3.93 Å]"}, "lowest_mixture_of_other_formulas": [{"formula": "LaPd2Sn2", "space_group": "P4/nmm", "share_of_atoms": 0.5, "formation_energy_eV_per_atom": -0.861, "structure_is_by_analogy": true}, {"formula": "LaPdSn", "space_group": "P-62m", "share_of_atoms": 0.3, "formation_energy_eV_per_atom": -0.985, "structure_is_from": "the Materials Project"}, {"formula": "MgPd", "space_group": "Pm-3m", "share_of_atoms": 0.2, "formation_energy_eV_per_atom": -0.717, "structure_is_from": "the Materials Project"}], "energy_above_that_mixture_meV_per_atom": 22}, "structure": {"cell": {"a": 4.593, "c": 10.663}, "sites": [["La", "2g", 0, 0.5, 0.2606], ["Mg", "1a", 0, 0, 0], ["Pd", "1c", 0.5, 0.5, 0.5], ["Pd", "1d", 0, 0, 0.5], ["Pd", "2g", 0, 0.5, 0.8731], ["Sn", "1b", 0.5, 0.5, 0], ["Sn", "2g", 0, 0.5, 0.6287]], "relaxed_in": "r²SCAN", "before_relaxation": {"source": "a calculated one from the Alexandria database", "space_group": "P-4m2", "cell": {"a": 4.602, "c": 10.773}, "sites": [["La", "2g", 0, 0.5, 0.2597], ["Mg", "1a", 0, 0, 0], ["Pd", "1c", 0.5, 0.5, 0.5], ["Pd", "1d", 0, 0, 0.5], ["Pd", "2g", 0, 0.5, 0.872], ["Sn", "1b", 0.5, 0.5, 0], ["Sn", "2g", 0, 0.5, 0.6292]]}}, "notes_on_the_results": {"notes": ["The formation energy is relative to double hcp La, hcp Mg, fcc Pd (ferromagnetic in r²SCAN, unlike the real metal; the moments lower that metal by about 10 meV per Pd atom) and grey Sn.", "No lower state came from starting with parallel or opposed spins."]}, "run_times": {"relaxation_and_ground_state": ["The learned potential PET-MAD, first guess at the structure, which DFT may not use (10 atoms): 20 s on 4 vCPUs (AMD EPYC).", "r²SCAN single point, 9 runs: from 15 s (10 atoms, 144 k-points, light settings) to 61 s (20 atoms, 72 k-points, spin-polarised, light settings) on 4 vCPUs (AMD EPYC), summing to 5.2 min.", "r²SCAN single point, 2 runs (20 atoms, 72 k-points, spin-polarised, light settings): 26 to 28 s each on 16 vCPUs (AMD EPYC).", "r²SCAN relaxation (10 atoms, 192 k-points, 5 steps): 13 s on 16 vCPUs (AMD EPYC).", "r²SCAN single point with band energies (10 atoms, 196 k-points, bands at 121 k-points): 16 s on 16 vCPUs (AMD EPYC).", "r²SCAN single point with density of states (10 atoms, 147 k-points, 1,176-point k-mesh for the density of states): 17 s on 16 vCPUs (AMD EPYC).", "r²SCAN+SOC single point with density of states (10 atoms, 147 k-points, 1,176-point k-mesh for the density of states): 40 s on 16 vCPUs (AMD EPYC).", "Together these used 59 vCPU-minutes."]}}